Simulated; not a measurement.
{"formula": "Ca2Nb2O7", "space_group": "Fd-3m", "property": "shifts of the vibrations at Γ with pressure", "method": {"name": "harmonic modes at Γ, from force constants by perturbation theory in r²SCAN, in cells with 2% less and more volume, with the shape and atoms relaxed", "program": "The DFT code, with our own scripts for the modes and their slopes", "known_error": "In our tests on 14 insulators without moments, half of 62 measured slopes, all under 10 cm⁻¹ per GPa, were met within 0.4, and nine in ten within 1.1."}, "notes": ["A Grüneisen parameter is −d ln ν/d ln V, and a slope is that times the frequency over the bulk modulus, both at zero pressure and 0 K.", "A line whose frequency is imaginary or zero is given no shift.", "In our tests, two codes' Grüneisen parameters differed by up to 0.15 for lines above 170 cm⁻¹, and mostly by up to 0.4 for those from 90 to 150, and none under 90 was compared. For a line near 90 cm⁻¹ that pressure softens fast, they were −5.9 and −4.4.", "Polar modes are taken at their transverse frequencies.", "A negative frequency is an imaginary one.", "The remaining notes are on the crystal's structure and ground state.", "A real form can lie above another if it is made at high pressure or temperature. DFT can also misrank two forms, as r²SCAN puts rutile above anatase, and hcp Co above bcc.", "The gap in r²SCAN is typically 20 to 30% too narrow, by our tests."], "caution": "Some of these results are doubtful; see the notes after them.", "structure": {"origin_choice": 2, "cell": {"a": 10.435}, "sites": [["Ca", "16c", 0, 0, 0], ["Nb", "16d", 0.5, 0.5, 0.5], ["O", "8a", 0.125, 0.125, 0.125], ["O", "48f", 0.4325, 0.125, 0.125]], "relaxed_in": "r²SCAN", "starting_structure": "a calculated one from the Materials Project"}, "values": {"highest_mode_slope_cm-1_per_GPa": null, "highest_mode_gruneisen_parameter": null, "least_gruneisen_parameter_of_modes_from_50_cm-1": null, "modes": [{"frequency_cm-1": -76, "symmetry": "T1u", "allowed_in": "infrared", "gruneisen_parameter": null, "slope_cm-1_per_GPa": null, "kinetic_energy_and_motion": "Nb 58%, O 37%; stretches Nb–O"}, {"frequency_cm-1": -65, "symmetry": "T2u", "allowed_in": "neither Raman nor infrared", "gruneisen_parameter": null, "slope_cm-1_per_GPa": null, "kinetic_energy_and_motion": "Nb 97%"}, {"frequency_cm-1": 101, "symmetry": "T2u", "allowed_in": "neither Raman nor infrared", "gruneisen_parameter": null, "slope_cm-1_per_GPa": null, "kinetic_energy_and_motion": "Ca 96%"}, {"frequency_cm-1": 123, "symmetry": "T1u", "allowed_in": "infrared", "gruneisen_parameter": null, "slope_cm-1_per_GPa": null, "kinetic_energy_and_motion": "Ca 68%, O 27%"}, {"frequency_cm-1": 128, "symmetry": "Eu", "allowed_in": "neither Raman nor infrared", "gruneisen_parameter": null, "slope_cm-1_per_GPa": null, "kinetic_energy_and_motion": "Ca 89%"}, {"frequency_cm-1": 163, "symmetry": "Eu", "allowed_in": "neither Raman nor infrared", "gruneisen_parameter": null, "slope_cm-1_per_GPa": null, "kinetic_energy_and_motion": "O 58%, Nb 36%"}, {"frequency_cm-1": 197, "symmetry": "T1u", "allowed_in": "infrared", "gruneisen_parameter": null, "slope_cm-1_per_GPa": null, "kinetic_energy_and_motion": "Ca 72%, O 18%"}, {"frequency_cm-1": 225, "symmetry": "T2u", "allowed_in": "neither Raman nor infrared", "gruneisen_parameter": null, "slope_cm-1_per_GPa": null, "kinetic_energy_and_motion": "O 98%"}, {"frequency_cm-1": 236, "symmetry": "T1g", "allowed_in": "neither Raman nor infrared", "gruneisen_parameter": null, "slope_cm-1_per_GPa": null, "kinetic_energy_and_motion": "O 100%"}, {"frequency_cm-1": 253, "symmetry": "T1u", "allowed_in": "infrared", "gruneisen_parameter": null, "slope_cm-1_per_GPa": null, "kinetic_energy_and_motion": "O 92%"}, {"frequency_cm-1": 303, "symmetry": "T2g", "allowed_in": "Raman", "gruneisen_parameter": null, "slope_cm-1_per_GPa": null, "kinetic_energy_and_motion": "O 100%"}, {"frequency_cm-1": 308, "symmetry": "A2u", "allowed_in": "neither Raman nor infrared", "gruneisen_parameter": null, "slope_cm-1_per_GPa": null, "kinetic_energy_and_motion": "O 56%, Ca 25%, Nb 19%"}, {"frequency_cm-1": 342, "symmetry": "Eg", "allowed_in": "Raman", "gruneisen_parameter": null, "slope_cm-1_per_GPa": null, "kinetic_energy_and_motion": "O 100%"}, {"frequency_cm-1": 350, "symmetry": "T1u", "allowed_in": "infrared", "gruneisen_parameter": null, "slope_cm-1_per_GPa": null, "kinetic_energy_and_motion": "O 56%, Ca 24%, Nb 20%"}, {"frequency_cm-1": 366, "symmetry": "A2u", "allowed_in": "neither Raman nor infrared", "gruneisen_parameter": null, "slope_cm-1_per_GPa": null, "kinetic_energy_and_motion": "Ca 50%, Nb 49%"}, {"frequency_cm-1": 376, "symmetry": "T1u", "allowed_in": "infrared", "gruneisen_parameter": null, "slope_cm-1_per_GPa": null, "kinetic_energy_and_motion": "O 64%, Nb 31%; stretches Nb–O"}, {"frequency_cm-1": 383, "symmetry": "T2g", "allowed_in": "Raman", "gruneisen_parameter": null, "slope_cm-1_per_GPa": null, "kinetic_energy_and_motion": "O 100%"}, {"frequency_cm-1": 413, "symmetry": "A2u", "allowed_in": "neither Raman nor infrared", "gruneisen_parameter": null, "slope_cm-1_per_GPa": null, "kinetic_energy_and_motion": "O 43%, Nb 32%, Ca 25%"}, {"frequency_cm-1": 472, "symmetry": "T2g", "allowed_in": "Raman", "gruneisen_parameter": null, "slope_cm-1_per_GPa": null, "kinetic_energy_and_motion": "O 100%"}, {"frequency_cm-1": 479, "symmetry": "Eu", "allowed_in": "neither Raman nor infrared", "gruneisen_parameter": null, "slope_cm-1_per_GPa": null, "kinetic_energy_and_motion": "Nb 53%, O 42%"}, {"frequency_cm-1": 500, "symmetry": "A1g", "allowed_in": "Raman", "gruneisen_parameter": null, "slope_cm-1_per_GPa": null, "kinetic_energy_and_motion": "O 100%"}, {"frequency_cm-1": 531, "symmetry": "T1u", "allowed_in": "infrared", "gruneisen_parameter": null, "slope_cm-1_per_GPa": null, "kinetic_energy_and_motion": "O 77%, Nb 21%; stretches Nb–O"}, {"frequency_cm-1": 546, "symmetry": "T2u", "allowed_in": "neither Raman nor infrared", "gruneisen_parameter": null, "slope_cm-1_per_GPa": null, "kinetic_energy_and_motion": "O 100%; stretches Nb–O"}, {"frequency_cm-1": 600, "symmetry": "T1g", "allowed_in": "neither Raman nor infrared", "gruneisen_parameter": null, "slope_cm-1_per_GPa": null, "kinetic_energy_and_motion": "O 100%; stretches Nb–O"}, {"frequency_cm-1": 878, "symmetry": "T2g", "allowed_in": "Raman", "gruneisen_parameter": null, "slope_cm-1_per_GPa": null, "kinetic_energy_and_motion": "O 100%; stretches Nb–O"}], "bulk_modulus_GPa": 155}, "ground_state": {"method": "r²SCAN", "program": "dft", "energy_above_hull_meV_per_atom": 40, "magnetic_order": "none"}, "notes_on_the_results": {"notes": ["An imaginary frequency means that in r²SCAN the crystal would distort along that vibration. Moving the atoms along the vibration at 76i cm⁻¹ would lower the space group to I4_1md, R3m or Ima2, or further, depending on how its components are combined.", "No shift counts as a value, since the structure is unstable as calculated.", "Its harmonic spectrum, by frozen waves, has a mode of 75i cm⁻¹ at Γ, so the crystal may distort at 0 K, and all of this is for the undistorted structure.", "The remaining notes are on the crystal's structure and ground state.", "The crystal lies 40 meV per atom above another structure of this formula, in space group Pna2_1."]}, "run_times": {"this_property": ["r²SCAN relaxation in a fixed cell, 3 runs (22 atoms, 5×5×5 k-mesh): from 6 s (1 step) to 10 s (3 steps) on 16 vCPUs (AMD EPYC), summing to 24 s.", "r²SCAN DFPT Γ-point phonons with their ground state, 3 runs (22 atoms, 4×4×4 k-mesh): 39 to 47 s each on 16 vCPUs (AMD EPYC), summing to 2.1 min.", "Together these used 40 vCPU-minutes."]}}